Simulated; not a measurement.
{"formula": "Y2CSe", "space_group": "R3m", "property": "band gap", "method": {"name": "HSE06, without phonons or spin–orbit coupling, but for the values that name the coupling", "program": "dft", "known_error": "In our tests on 27 semiconductors to which it gave under 1 eV, HSE06 missed the measured gap by 0.2 eV on average."}, "notes": ["In our tests on 16 gaps under 4 eV, HSE06 with the coupling was 0.2 eV narrower than measured on average, and it can be 1 eV narrower in an ionic crystal.", "Coordinates of k are in the reciprocal axes of the conventional cell."], "structure": {"cell": {"a": 3.736, "c": 20.142}, "sites": [["Y", "3a", 0, 0, 0], ["Y", "3a", 0, 0, 0.2], ["C", "3a", 0, 0, 0.5989], ["Se", "3a", 0, 0, 0.7677]], "relaxed_in": "r²SCAN", "starting_structure": "a calculated one from the Alexandria database"}, "values": {"band_gap_eV": 0.96, "gap_type": "indirect", "valence_top_at": "zone-boundary point k = (0, 0, 1.5)", "conduction_bottom_at": "zone-boundary point k = (0, 0.5, 1)", "least_direct_gap_eV": 1.09, "least_direct_gap_at": "zone-boundary point k = (0, 0.5, 1)", "band_gap_with_spin_orbit_eV": 0.89}, "ground_state": {"method": "r²SCAN", "program": "dft", "energy_above_hull_meV_per_atom": 72, "band_gap_eV": 0.65, "magnetic_order": "none"}, "notes_on_the_results": {"notes": ["The gap with spin–orbit coupling is HSE06's, less the 0.07 eV that the coupling takes from the gap in r²SCAN on this structure.", "The remaining notes are on the crystal's structure and ground state.", "The crystal lies 72 meV per atom above another structure of this formula, one from Alexandria in space group R-3m."]}, "run_times": {"this_property": ["HSE06 single point with band energies (4 atoms, 196 k-points, bands at 3 k-points): 23 s on 16 vCPUs (Intel Xeon).", "r²SCAN+SOC single point with band energies (4 atoms, 196 k-points, with a search for the band edges over many further k-points): 10 s on 16 vCPUs (Intel Xeon).", "Together these used 8.8 vCPU-minutes.", "Of these, the runs added for a study of the band edges with spin–orbit coupling (methods run: r²SCAN+SOC) used 2.7 vCPU-minutes.", "A calculation may also rest on runs that weren't added for it."]}}